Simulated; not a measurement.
{"formula": "UPdGa", "space_group": "P-62m", "property": "altermagnetism and spin splitting", "method": {"name": "r²SCAN", "program": "dft", "known_error": "Its classing of a given order agreed with a second analysis for all 137 antiferromagnets in our tests, so it is as sure as the calculated order and structure."}, "notes": ["The values leave out spin–orbit coupling.", "The remaining notes are on the crystal's structure and ground state.", "A real form can lie above another if it is made at high pressure or temperature. DFT can also misrank two forms, as r²SCAN puts rutile above anatase, and hcp Co above bcc.", "A partly filled 5f shell has several states in r²SCAN, and a calculation can end in one that is up to 0.1 eV per atom above the lowest, with another gap and another ranking of the magnetic orders. In our tests, r²SCAN's volumes for metals with moments on uranium ran from 4% too small to 7% too large.", "The moments on uranium are the spins alone, without the orbital moment, which opposes the spin and is usually as large or larger. The real moments on uranium, and their order, may be quite different, and in many such metals they vanish.", "DFT can miss strong correlation in the 5f bands of uranium, so the real states at the Fermi level may be quite different.", "r²SCAN can give a metal moments that are too large, or that the real one lacks, and can choose the wrong order."], "caution": "The crystal's structure or ground state is in some doubt; see the notes after the results.", "values": {"is_altermagnet": false, "largest_spin_moment_within_a_sphere_μB": 2.34}, "structure": {"cell": {"a": 7.096, "c": 4.112}, "sites": [["U", "3f", 0.4217, 0, 0], ["Pd", "1a", 0, 0, 0], ["Pd", "2d", "1/3", "2/3", 0.5], ["Ga", "3g", 0.7624, 0, 0.5]], "relaxed_in": "r²SCAN", "starting_structure": "a calculated one from the Materials Project"}, "ground_state": {"method": "r²SCAN", "program": "dft", "energy_above_hull_meV_per_atom": 28, "magnetic_order": "antiferromagnetic"}, "notes_on_the_results": {"notes": ["In the calculated order, spins are opposed in 2/3 of the U–U pairs at 3.68 Å and in all at 4.11 Å. The real crystal's pattern can be another.", "It isn't an altermagnet, since a translation takes one spin's atoms to the other's, which makes the two spins' bands the same at every k-point. None of the orders that were searched is one.", "The remaining notes are on the crystal's structure and ground state.", "The crystal lies 28 meV per atom above another structure of this formula, one from Alexandria in space group P6_3/mmc.", "In its magnetic order, a distortion shifts atoms by up to 0.03 Å, which is averaged out in the structure that is given."]}}